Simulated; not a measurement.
{"formula": "ZrS2", "space_group": "R-3m", "property": "point defect", "of": {"defect": "F on S's site", "site": ["S", "6c", 0, 0, 0.2104]}, "method": {"name": "r²SCAN+rVV10 supercell at one k-point, searched from several starting structures in PBEsol, corrected for its size, and set against HSE06's band edges", "program": "VASP 6.6.1, with our DFT code for the band edges and the permittivity, and pydefect 0.10.1 for the correction"}, "notes": ["Charges from +1 to −1 were calculated, in a supercell of 48 atoms whose images lie 9.7 Å apart. There, at one mean-value k-point, away from Γ, VASP relaxed eleven defect structures with PBEsol, and then, with r²SCAN+rVV10, the best at each charge that the defect held. A relaxation stops, often at its first step in the second functional, once it is predicted to gain under 4 meV more in the first or 8 meV in the second, and that gain is counted. One that runs out of steps may have up to 50 meV left. The size correction (after Kumagai and Oba) uses a static permittivity of 6 to 43 by axis. Of two sites it is on the one that is lowest at a charge of +1, by 0.04 eV in PBEsol. Its other charges were started only there, and on another site its levels may differ.", "Only the nearest neighbours are listed, so longer bonds may be left out.", "The remaining notes are on the crystal's structure and ground state.", "The gap in r²SCAN+rVV10 is typically 20 to 30% too narrow, by our tests."], "caution": "Some of these results are doubtful; see the notes after them.", "values": {"host_band_gap_eV": 1.63, "stable_charges": [1, 0], "transition_levels": [{"charges": "+1/0", "above_valence_band_eV": 1.62, "below_conduction_band_eV": 0.02, "kind": "shallow donor"}], "formation_energy_with_fermi_level_at_valence_band_top_eV": {"+1": -0.61, "0": 1.01}, "formation_energy_with_fermi_level_in_mid_gap_eV": 0.21, "growth_for_these_energies": {"favours_the_defect": "most", "chemical_potentials_from_elements_at_0_K_eV": {"F": -4.4, "S": -1.27}, "in_equilibrium_with": ["solid ZrF₄ from the Materials Project", "solid Zr₅S₈ (structure by analogy)"]}}, "structure": {"cell": {"a": 3.676, "c": 35.553}, "sites": [["Zr", "6c", 0, 0, 0.0824], ["S", "6c", 0, 0, 0.2104], ["S", "6c", 0, 0, 0.3752]], "relaxed_in": "r²SCAN+rVV10", "starting_structure": "a calculated one from the Alexandria database"}, "ground_state": {"method": "r²SCAN+rVV10", "program": "our DFT code", "energy_above_hull_meV_per_atom": 0, "magnetic_order": "none"}, "notes_on_the_results": {"notes": ["Aligned by the mean electrostatic potential, HSE06's valence-band top lies 0.31 eV below r²SCAN+rVV10's, and its conduction-band bottom 0.19 eV above r²SCAN+rVV10's, whose gap is 1.13 eV with the supercell's settings. Unless it is said below, a deep level stays put while those edges move, so its depth changes by that edge's shift.", "The level (+1/0) is shallow: no deeper state of its electron was found by a search that began in PBEsol, and a hydrogen-like model with a calculated band mass of 0.6 free-electron masses binds it by roughly 0.017 eV.", "At a charge of +1, it has 3 Zr at 2.32 to 2.35 Å, where S had 3 Zr at 2.57 Å, and lies 0.7 Å off the site.", "At a charge of −1 the extra electrons spread widely from each of the search's usual starting structures that settled in PBEsol, whose conduction band lies too low. So four distorted starting structures were relaxed again at a k-point where that band lies 0.16 eV higher. None gave a settled structure with those electrons localised in the gap. A DX centre isn't ruled out.", "F₂ is taken as no richer than at 1000 K and 1 bar, and all else is at 0 K. With the Fermi level less than 0.61 eV above the valence-band top its energy is below zero, so it would form until it had pushed the Fermi level back."], "on_the_method": {"known_error": "Twenty donors' levels were 0.15 eV from measured ones on average, but the seven deeper than 0.1 eV were 0.4 off and the worst 1.4; formation energies were 0.5 eV off for Schottky and Frenkel pairs, nearly all in halides, and a like calculation of neutral oxygen vacancies was 0.8 eV off."}}, "run_times": {"this_property": ["Our DFT code, r²SCAN single point, 2 runs (6 atoms): 6 s (100 k-points) and 7 s (338 k-points) on 4 vCPUs (AMD EPYC).", "Our DFT code, r²SCAN single point with band energies, 3 runs (6 atoms, 100 k-points): from 5 s (bands at 8 k-points) to 9 s (bands at 61 k-points) on 4 vCPUs (AMD EPYC), summing to 20 s.", "Our DFT code, HSE06 single point with band energies, 2 runs (6 atoms, 121 k-points): 61 s (bands at 1 k-point) and 64 s (bands at 2 k-points) on 16 vCPUs (Intel Xeon).", "Our DFT code, r²SCAN single point with band energies (6 atoms, 128 k-points, bands at 4 k-points): 9 s on 4 vCPUs (Intel Xeon).", "Our DFT code, r²SCAN DFPT Γ-point phonons, permittivity and Born charges with their ground state (6 atoms, 121 k-points, 392-point k-mesh for the density and further k-points of its own for the field's response): 33 s on 16 vCPUs (Intel Xeon).", "pydefect, finite-size charge corrections, 12 runs: 2 to 4 s each on 4 vCPUs (Intel Xeon), summing to 28 s.", "Its runs, timed or not, include those on the perfect crystal, and any on an element, but not those behind its hull of competing phases."]}}